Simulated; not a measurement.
{"material": "amorphous SiO₂/largely crystalline HfO₂ with an oxide layer of 50% Sr and 50% Zr, at 10.9×10¹⁴ cations/cm²", "family": "thinner and thicker dipole layers between amorphous silica and largely crystalline hafnia", "design": {"dopant": "Zr", "codopant": "Sr", "share": 50, "cations": 12}, "added_cations_1e14_per_cm2": {"Sr": 5.44, "Zr": 5.44}, "method": "Learned potentials made this structure. NEP89 quenched the two films, and PET-MAD relaxed them, and then, with every mass set to 25 u, melted the middle of the stack at 5000 K, held it at 3200 K for 4.5 ps, cooled it to 1400 K in 9 ps and then to 100 K, and relaxed it. r²SCAN at 500 eV (PAW, Γ point, dipole correction) then relaxed it for up to 12 steps, towards 0.12 eV/Å. Atoms tagged 0 stayed where the potentials put them, and those tagged 2 moved as one body. The undoped stacks' and crystalline oxides' values were calculated beforehand in the DFT code, with the same PAW files. A threshold shift is the vacuum step of a blank, which is the same stack with a layer of HfO₂, less this stack's. The blank's layer has as many cations as this one. What HSE06 adds to the blank is taken from a blank with eight. No cell was tested for whether bonds still join the silica to the hafnia.", "check_against_measurements": "At this dose the method failed its check. With La, Al and Y, mean shifts from the blank were 0.37 V off, where predicting no shift gives 0.29, though the three came out in the measured order. From the stack with no layer, which wasn't the check's zero, they were 0.20 V off. The measured values were interpolated or scaled from other doses, and the other elements and quantities are unchecked at this one. Measured with Sr alone, in other stacks: the most negative of five caps of unknown dose (Kirsch et al., Applied Physics Letters, 2008), whose shifts were 0.25 to 0.6 V in size (Sivasubramani et al., VLSI Symposium 2007). No measured shift was compared for Zr.", "limits": "There is no silicon channel, gate metal or fixed charge, and the layer was put at the interface by hand. The potentials have no explicit long-range electrostatics. PET-MAD's energies favour large dipoles more than r²SCAN's do, so it probably exaggerates differences between layers. The slab's free faces can set its gap. The melt's height is fixed by an assumed volume for each oxide, which the added thickness mostly repeats.", "note": "This is one small glass. Its step scatters from glass to glass by 0.6 to 1.2 V, depending on the layer, so only the mean of many is a prediction. A state's shares are as the DFT code divides it among the atoms, and another division would give other shares.", "zero_of_the_shifts": "The blank only adds HfO₂ to HfO₂, which should shift nothing, yet its vacuum step lies 0.41 ± 0.05 V from that of the stack with no layer, for an unknown cause. So the zero of these shifts is unsure by about that much, and those from the blank were mostly more negative than the measured ones.", "threshold_shift_of_all_cells_V": {"mean": -0.906, "standard_error": 0.074, "cells": 127, "mean_from_the_stack_with_no_layer": -0.501}, "r2SCAN": {"vacuum_step_hafnia_less_silica_eV": -0.646, "slab_gap_eV": 4.2, "highest_filled_state_shares": {"O": 0.95, "Si": 0.0, "Hf": 0.05, "Sr": 0.0, "Zr": 0.0}, "lowest_empty_state_shares": {"O": 0.46, "Si": 0.01, "Hf": 0.48, "Sr": 0.01, "Zr": 0.05}, "threshold_shift_V": -0.402, "largest_force_left_eV_per_angstrom": 0.058, "dopants": {"Sr": {"effective_coordination_number": 5.96, "oxygen_bond_angstrom": 2.567, "share_of_its_oxygens_on_Si": 0.53, "share_of_its_oxygens_on_Hf": 0.4}, "Zr": {"effective_coordination_number": 5.22, "oxygen_bond_angstrom": 2.072, "share_of_its_oxygens_on_Si": 0.41, "share_of_its_oxygens_on_Hf": 0.52}}, "Si_O_Si_bridges": 39, "oxygens_on_one_Si": 18, "O_O_bonds": 0}, "structure_from_the_learned_potentials": {"cell_angstrom": [10.5, 10.5, 30.0], "elements": "O O Si O O Si O O O O Si Si O Si O O Si Si Si O Si O O O Si Si O O O O Si Si O O O O Si O O O O O Si O Si Si O Si O O O O Si O O O O O O O O Si O Si Si Si O O Si O O O O O Hf O O O O O O Hf Hf Hf Hf O Hf Hf O O O O O O O Hf O Hf O O O O O O Hf O Hf Hf O O Hf O Hf O O O O O Hf Hf Hf O O Hf O O O Hf O O O Hf Hf O O Hf O O O O Hf Hf O O O Sr Sr Zr O Sr O O Sr O Zr O Zr O Zr Zr O O Sr O Zr O O O O O O O Sr O", "tags": "100111001101111001110010100101000110100000010100001100010110011111110101211221212111122111112222212112211222112221221111111122221112212212112222111111111111111111111111111111", "positions_angstrom": [[8.127, 2.761, 12.048], [4.109, 6.675, 7.205], [1.584, 4.051, 7.728], [9.725, 7.916, 12.208], [7.362, 4.951, 10.851], [1.146, 4.756, 10.88], [2.352, 7.379, 5.452], [8.678, 5.124, 7.345], [3.266, 2.147, 9.842], [8.655, 3.282, 9.38], [1.629, 8.667, 6.172], [8.575, 3.808, 10.915], [1.399, 9.106, 12.49], [1.992, 8.759, 9.362], [5.162, 8.983, 11.273], [1.655, 8.47, 7.799], [7.398, 9.168, 8.261], [6.18, 0.166, 15.378], [6.256, 10.124, 10.793], [5.279, 6.487, 10.93], [3.836, 0.393, 6.03], [2.869, 3.189, 7.26], [3.778, 7.598, 15.437], [0.127, 3.354, 7.564], [3.759, 6.607, 14.099], [7.943, 5.652, 5.981], [7.91, 9.407, 5.161], [3.068, 7.709, 10.054], [6.96, 10.434, 7.341], [0.535, 8.83, 10.036], [5.672, 6.67, 7.625], [6.789, 10.482, 5.72], [5.194, 10.15, 5.48], [2.767, 10.158, 9.644], [3.688, 7.576, 12.746], [5.534, 3.272, 6.386], [0.067, 9.18, 11.563], [0.074, 8.82, 5.684], [6.182, 8.06, 8.32], [6.534, 6.389, 6.294], [7.602, 4.289, 5.109], [2.514, 9.981, 5.778], [3.943, 3.288, 6.031], [5.326, 0.614, 9.912], [9.007, 8.393, 5.887], [4.218, 7.664, 11.19], [3.984, 0.674, 7.636], [2.973, 6.073, 6.199], [8.116, 2.613, 7.012], [3.692, 1.853, 5.276], [2.214, 3.757, 11.658], [1.566, 4.531, 9.314], [9.042, 3.619, 7.86], [3.614, 4.779, 5.377], [7.008, 1.477, 5.076], [7.668, 6.788, 15.351], [8.846, 6.849, 5.334], [1.31, 6.181, 11.584], [10.498, 3.784, 16.789], [8.65, 8.45, 7.485], [5.913, 5.393, 8.593], [3.853, 0.777, 9.232], [9.767, 0.063, 11.654], [4.641, 4.121, 17.276], [3.602, 2.997, 11.191], [5.861, 5.147, 10.227], [10.092, 4.326, 11.201], [4.86, 3.979, 10.74], [7.038, 2.917, 5.846], [7.479, 9.596, 9.816], [1.665, 5.462, 6.95], [4.022, 2.158, 12.484], [0.457, 6.022, 24.918], [2.382, 5.812, 14.111], [5.323, 2.737, 19.778], [8.097, 7.764, 22.909], [5.376, 0.768, 23.104], [9.092, 9.839, 14.417], [8.141, 2.512, 24.863], [9.381, 2.472, 21.302], [0.451, 2.522, 24.923], [5.139, 9.237, 19.032], [2.746, 7.864, 20.869], [2.936, 0.84, 20.646], [4.951, 5.96, 19.574], [0.45, 9.525, 24.924], [6.849, 4.263, 24.491], [7.978, 7.923, 20.759], [9.286, 9.502, 21.312], [3.901, 6.136, 21.243], [8.983, 6.178, 17.549], [6.874, 2.272, 20.866], [8.097, 4.261, 22.905], [8.141, 9.508, 24.869], [5.376, 4.268, 23.101], [1.599, 7.774, 24.495], [0.126, 0.77, 23.107], [2.184, 8.229, 16.782], [2.847, 7.779, 22.908], [3.986, 2.49, 21.234], [6.67, 0.347, 16.96], [8.097, 0.76, 22.911], [5.376, 7.771, 23.103], [4.536, 0.853, 19.299], [7.677, 2.163, 16.836], [0.124, 7.773, 23.108], [4.261, 2.519, 23.39], [6.847, 7.764, 24.494], [10.257, 4.293, 19.544], [5.72, 2.88, 17.607], [1.597, 0.773, 24.498], [8.146, 6.008, 24.864], [9.512, 2.517, 23.392], [6.389, 4.586, 20.02], [5.7, 2.516, 24.918], [2.892, 9.524, 24.868], [3.972, 4.151, 18.809], [9.541, 1.284, 16.822], [8.332, 4.04, 20.592], [10.427, 6.209, 18.903], [10.392, 2.545, 18.433], [8.871, 6.039, 20.975], [4.109, 9.487, 21.071], [8.189, 0.763, 20.813], [2.848, 4.271, 22.905], [2.898, 6.023, 24.859], [2.895, 2.526, 24.866], [9.514, 6.017, 23.392], [1.649, 9.757, 20.809], [8.315, 2.91, 18.643], [6.949, 9.834, 20.071], [9.51, 9.52, 23.395], [6.846, 0.763, 24.495], [4.758, 0.809, 15.064], [5.704, 6.017, 24.915], [4.264, 6.02, 23.386], [6.194, 7.415, 20.124], [0.126, 4.268, 23.107], [1.354, 6.631, 17.587], [1.658, 1.601, 19.198], [1.602, 4.27, 24.493], [4.26, 9.52, 23.393], [5.699, 9.516, 24.921], [2.847, 0.777, 22.911], [10.166, 1.783, 14.121], [5.65, 3.219, 13.995], [7.577, 8.082, 13.146], [0.844, 7.132, 13.339], [5.299, 5.618, 17.321], [3.434, 1.295, 17.035], [6.179, 8.226, 17.622], [5.197, 5.896, 14.225], [3.282, 10.436, 13.361], [3.774, 3.683, 16.024], [0.158, 0.209, 15.389], [3.591, 9.49, 17.587], [5.834, 7.17, 15.987], [7.63, 3.786, 15.68], [9.087, 5.16, 15.88], [0.168, 9.534, 19.504], [6.925, 0.034, 12.179], [0.634, 9.501, 17.496], [8.467, 8.747, 16.885], [3.767, 7.594, 19.129], [8.678, 1.008, 13.05], [9.56, 0.681, 19.324], [10.19, 5.77, 14.333], [1.942, 0.986, 15.2], [9.214, 8.087, 19.152], [0.966, 7.421, 20.168], [6.267, 9.092, 14.978], [1.166, 8.53, 15.081], [1.495, 3.518, 14.587], [7.23, 1.304, 14.739]]}, "structure_after_r2SCAN": {"cell_angstrom": [10.5, 10.5, 30.0], "elements": "O O Si O O Si O O O O Si Si O Si O O Si Si Si O Si O O O Si Si O O O O Si Si O O O O Si O O O O O Si O Si Si O Si O O O O Si O O O O O O O O Si O Si Si Si O O Si O O O O O Hf O O O O O O Hf Hf Hf Hf O Hf Hf O O O O O O O Hf O Hf O O O O O O Hf O Hf Hf O O Hf O Hf O O O O O Hf Hf Hf O O Hf O O O Hf O O O Hf Hf O O Hf O O O O Hf Hf O O O Sr Sr Zr O Sr O O Sr O Zr O Zr O Zr Zr O O Sr O Zr O O O O O O O Sr O", "tags": "100111001101111001110010100101000110100000010100001100010110011111110101211221212111122111112222212112211222112221221111111122221112212212112222111111111111111111111111111111", "positions_angstrom": [[8.237, 2.812, 12.051], [4.109, 6.675, 7.205], [1.584, 4.051, 7.728], [9.949, 7.848, 12.16], [7.399, 4.967, 10.843], [1.201, 4.791, 10.833], [2.352, 7.379, 5.452], [8.678, 5.124, 7.345], [3.33, 2.21, 9.797], [8.68, 3.286, 9.384], [1.629, 8.667, 6.172], [8.638, 3.855, 10.902], [1.517, 9.235, 12.414], [2.08, 8.776, 9.329], [5.206, 9.096, 11.234], [1.655, 8.47, 7.799], [7.398, 9.168, 8.261], [6.425, 0.097, 15.19], [6.315, 10.222, 10.754], [5.457, 6.617, 10.871], [3.836, 0.393, 6.03], [2.869, 3.189, 7.26], [4.086, 7.498, 15.264], [0.127, 3.354, 7.564], [4.012, 6.554, 13.908], [7.943, 5.652, 5.981], [7.91, 9.407, 5.161], [3.224, 7.749, 9.928], [6.96, 10.434, 7.341], [0.635, 8.767, 9.998], [5.672, 6.67, 7.625], [6.789, 10.482, 5.72], [5.194, 10.15, 5.48], [2.81, 10.199, 9.659], [3.755, 7.608, 12.627], [5.534, 3.272, 6.386], [0.184, 9.161, 11.507], [0.074, 8.82, 5.684], [6.182, 8.06, 8.32], [6.534, 6.389, 6.294], [7.602, 4.289, 5.109], [2.514, 9.981, 5.778], [3.943, 3.288, 6.031], [5.388, 0.696, 9.855], [9.007, 8.393, 5.887], [4.331, 7.738, 11.097], [3.984, 0.674, 7.636], [2.973, 6.073, 6.199], [8.116, 2.613, 7.012], [3.692, 1.853, 5.276], [2.199, 3.726, 11.622], [1.62, 4.515, 9.29], [9.042, 3.619, 7.86], [3.614, 4.779, 5.377], [7.008, 1.477, 5.076], [7.982, 6.719, 15.001], [8.846, 6.849, 5.334], [1.524, 6.221, 11.435], [10.802, 3.731, 16.479], [8.65, 8.45, 7.485], [5.913, 5.393, 8.593], [3.889, 0.817, 9.222], [9.76, -0.037, 11.467], [4.986, 4.106, 16.959], [3.627, 3.051, 11.157], [5.908, 5.202, 10.224], [10.126, 4.46, 11.139], [4.838, 4.111, 10.758], [7.038, 2.917, 5.846], [7.508, 9.59, 9.809], [1.665, 5.462, 6.95], [4.09, 2.212, 12.424], [0.778, 6.079, 24.54], [2.666, 5.726, 13.924], [5.656, 2.804, 19.467], [8.418, 7.82, 22.531], [5.698, 0.825, 22.726], [9.37, 9.8, 14.233], [8.463, 2.568, 24.485], [9.723, 2.52, 20.937], [0.773, 2.579, 24.545], [5.527, 9.316, 18.648], [3.106, 7.907, 20.484], [3.291, 0.893, 20.29], [5.31, 6.042, 19.174], [0.771, 9.582, 24.546], [7.171, 4.32, 24.112], [8.289, 7.983, 20.4], [9.601, 9.555, 20.949], [4.253, 6.193, 20.846], [9.293, 6.15, 17.253], [7.193, 2.343, 20.576], [8.419, 4.317, 22.527], [8.463, 9.565, 24.491], [5.698, 4.325, 22.722], [1.92, 7.83, 24.117], [0.448, 0.827, 22.729], [2.58, 8.207, 16.616], [3.168, 7.836, 22.53], [4.301, 2.555, 20.885], [6.901, 0.253, 16.78], [8.418, 0.816, 22.533], [5.698, 7.828, 22.724], [4.889, 0.923, 18.976], [7.98, 2.086, 16.591], [0.446, 7.829, 22.73], [4.583, 2.575, 23.012], [7.169, 7.82, 24.115], [10.548, 4.316, 19.212], [6.044, 2.864, 17.306], [1.918, 0.83, 24.12], [8.468, 6.064, 24.486], [9.834, 2.574, 23.014], [6.729, 4.658, 19.655], [6.022, 2.573, 24.54], [3.214, 9.581, 24.49], [4.298, 4.185, 18.472], [9.847, 1.23, 16.54], [8.642, 4.094, 20.262], [10.726, 6.234, 18.624], [10.728, 2.549, 18.15], [9.207, 6.106, 20.614], [4.464, 9.525, 20.678], [8.527, 0.845, 20.435], [3.169, 4.328, 22.526], [3.219, 6.08, 24.481], [3.216, 2.583, 24.488], [9.836, 6.074, 23.013], [2.019, 9.8, 20.44], [8.62, 2.844, 18.383], [7.328, 9.901, 19.657], [9.832, 9.576, 23.017], [7.167, 0.82, 24.117], [5.04, 0.779, 14.829], [6.025, 6.073, 24.536], [4.586, 6.076, 23.008], [6.476, 7.513, 19.835], [0.448, 4.324, 22.728], [1.664, 6.607, 17.324], [2.031, 1.688, 18.852], [1.923, 4.327, 24.115], [4.581, 9.577, 23.015], [6.021, 9.573, 24.543], [3.169, 0.834, 22.533], [10.473, 1.706, 13.835], [5.958, 3.157, 13.73], [7.742, 7.999, 12.828], [1.137, 7.137, 13.239], [5.688, 5.574, 16.984], [3.709, 1.354, 16.766], [6.539, 8.119, 17.337], [5.487, 5.919, 13.878], [3.541, 10.413, 13.179], [4.141, 3.679, 15.69], [0.493, 0.144, 15.149], [4.007, 9.563, 17.231], [6.174, 7.118, 15.68], [7.959, 3.694, 15.419], [9.389, 5.092, 15.612], [0.496, 9.531, 19.209], [6.983, 0.167, 12.114], [1.048, 9.525, 17.235], [8.8, 8.667, 16.538], [4.047, 7.623, 18.685], [8.888, 0.981, 12.942], [9.966, 0.714, 19.018], [10.523, 5.708, 14.114], [2.236, 0.984, 14.96], [9.536, 8.104, 18.805], [1.296, 7.473, 19.856], [6.548, 9.046, 14.725], [1.526, 8.472, 14.909], [1.81, 3.438, 14.307], [7.507, 1.226, 14.599]]}, "run_times": ["melt and quench of 2 cells with the learned potential PET-MAD, 64 runs (174 atoms): 2,868 to 5,263 s each on 4 vCPUs (AMD EPYC, Intel Xeon).", "r²SCAN relaxation, 127 runs (174 atoms): 126 to 1,047 s each on 16 vCPUs (AMD EPYC, Intel Xeon).", "HSE06 single point, 4 runs (174 atoms): 421 to 773 s each on 16 vCPUs (AMD EPYC)."]}